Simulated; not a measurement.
{"formula": "Ca(OH)2", "space_group": "P2_1/c", "property": "Seebeck coefficient against doping and temperature", "of": {"carriers": "electrons"}, "method": {"name": "Boltzmann equation at a constant relaxation time, on r²SCAN's bands with spin–orbit coupling", "program": "The DFT code and BoltzTraP2 26.3.1", "known_error": "In our only tests with gaps over 1 eV in r²SCAN, on three oxides and TiCoSb, whose gaps reach 2.2 eV, it fell short of all 14 measured coefficients, typically by a third."}, "notes": ["BoltzTraP2 interpolated the bands from 238 k-points that symmetry leaves distinct, and misses further points near the edges by about 1 meV.", "Each mass is that of one parabolic band with as many electrons and the same conductivity or Seebeck coefficient.", "The values without an axis are for grains of all orientations side by side. In so low a symmetry the axes are the conductivity's principal ones, which are found anew at each doping and temperature.", "While one sign of carrier conducts, the coefficient depends on how the relaxation time changes with energy, and not on its length. The second set of values has scattering in proportion to the density of states, which in doped crystals missed measurements by more, nearly always falling short, and sometimes had the wrong sign.", "The highest power factor is sought among the dopings of 10¹⁷ to 10²¹ per cm³ that give the coefficient the carriers' own sign, and leave the Fermi level within 0.5 eV of the gap.", "Doping only moves the Fermi level in the static crystal's bands, which is crude at 10²¹ per cm³. Phonon drag and polarons are left out, and whether the crystal can be so doped or so heated isn't calculated.", "The remaining notes are on the crystal's structure and ground state.", "A real form can lie above another if it is made at high pressure or temperature. DFT can also misrank two forms, as r²SCAN puts rutile above anatase, and hcp Co above bcc.", "The gap in r²SCAN is typically 20 to 30% too narrow, by our tests."], "caution": "Some of these results are doubtful; see the notes after them.", "structure": {"cell": {"a": 5.416, "b": 6.056, "c": 5.969, "beta": 104.41}, "sites": [["Ca", "4e", 0.1873, 0.0701, 0.3122], ["O", "4e", 0.0928, 0.739, 0.5051], ["O", "4e", 0.4267, 0.1224, 0.7213], ["H", "4e", 0.2747, 0.723, 0.5767], ["H", "4e", 0.3677, 0.5002, 0.2976]], "relaxed_in": "r²SCAN", "starting_structure": "a calculated one from the Materials Project"}, "values": {"net_doping_per_cm3": [1e+18, 1e+19, 1e+20, 1e+21], "seebeck_coefficient_microvolt_per_K": {"300 K": [-402, -212, -68, null], "600 K": [-492, -297, -123, null], "900 K": [-546, -349, -166, null]}, "seebeck_coefficient_with_scattering_by_density_of_states_microvolt_per_K": {"300 K": [-352, -168, -43, null], "600 K": [-443, -249, -86, null], "900 K": [-495, -299, -121, null]}, "seebeck_coefficient_by_axis_microvolt_per_K": {"best conducting": {"300 K": [-402, -212, -68, null], "600 K": [-493, -298, -124, null], "900 K": [-547, -350, -167, null]}, "second": {"300 K": [-402, -212, -68, null], "600 K": [-493, -297, -124, null], "900 K": [-547, -350, -166, null]}, "third": {"300 K": [-402, -211, -67, null], "600 K": [-492, -296, -122, null], "900 K": [-545, -348, -164, null]}}, "conductivity_over_relaxation_time_1e18_per_ohm_m_s": {"300 K": [0.056, 0.56, 5.3, null], "600 K": [0.055, 0.54, 5.2, null], "900 K": [0.053, 0.53, 5.1, null]}, "conductivity_over_relaxation_time_by_axis_1e18_per_ohm_m_s": {"best conducting": {"300 K": [0.059, 0.59, 5.6, null], "600 K": [0.057, 0.57, 5.5, null], "900 K": [0.056, 0.56, 5.4, null]}, "second": {"300 K": [0.058, 0.58, 5.5, null], "600 K": [0.057, 0.56, 5.4, null], "900 K": [0.055, 0.55, 5.3, null]}, "third": {"300 K": [0.052, 0.51, 4.9, null], "600 K": [0.05, 0.5, 4.8, null], "900 K": [0.048, 0.48, 4.6, null]}}, "fermi_level_above_the_conduction_band_bottom_eV": {"300 K": [-0.06, 0.01, 0.15, null], "600 K": [-0.17, -0.04, 0.14, null], "900 K": [-0.3, -0.12, 0.11, null]}, "conductivity_mass_in_electron_masses": {"300 K": [0.5, 0.5, 0.53, null], "600 K": [0.52, 0.52, 0.54, null], "900 K": [0.53, 0.54, 0.55, null]}, "seebeck_mass_in_electron_masses": {"300 K": [0.49, 0.49, 0.5, null], "600 K": [0.5, 0.5, 0.5, null], "900 K": [0.5, 0.5, 0.51, null]}, "highest_power_factor_over_relaxation_time_1e10_W_per_m_K2_s": {"300 K": 2.9, "600 K": 8.0, "900 K": 14}, "doping_at_that_power_factor_per_cm3": {"300 K": 3e+19, "600 K": 8e+19, "900 K": 2e+20}, "seebeck_coefficient_at_that_power_factor_microvolt_per_K": {"300 K": -131, "600 K": -136, "900 K": -134}, "gap_of_these_bands_eV": 5.17}, "ground_state": {"method": "r²SCAN", "program": "dft", "energy_above_hull_meV_per_atom": 20, "magnetic_order": "none"}, "notes_on_the_results": {"notes": ["The bands have a gap of 5.17 eV, against a gap of 5.17 eV without spin–orbit coupling.", "Within 0.3 eV of their bottom, the conduction bands have minima at Γ (one valley).", "A null Seebeck coefficient at one doping is where the Fermi level would lie over 0.5 eV beyond the gap, which wasn't calculated.", "The remaining notes are on the crystal's structure and ground state.", "The crystal lies 20 meV per atom above another structure of this formula, a measured one (COD 1001769) in space group P-3m1."]}, "run_times": {"this_property": ["r²SCAN+SOC single point with band energies, 3 runs (20 atoms, 48 k-points): from 16 s (bands at 41 k-points) to 54 s (bands at 166 k-points) on 16 vCPUs (Intel Xeon), summing to 96 s.", "BoltzTraP2, band interpolation and Boltzmann transport (20 atoms, 13 bands, 238 irreducible k-points): 7 s on 4 vCPUs (AMD EPYC).", "BoltzTraP2, band interpolation and search for valleys (20 atoms, 13 bands, 238 irreducible k-points): 5 s on 4 vCPUs (AMD EPYC).", "Together these used 26 vCPU-minutes."]}}